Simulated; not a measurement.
{"formula": "C16H16ClMnN2O3", "space_group": "P2_1", "property": "band gap", "method": {"name": "HSE06, without phonons or spin–orbit coupling", "program": "dft", "known_error": "In our tests on 44 magnetic insulators of 3d metals, HSE06 missed the measured gap, mostly an edge of absorption, by 0.7 eV on average, and was usually too wide."}, "notes": ["Excitations within a partly filled d shell can absorb light far below this gap.", "Coordinates of k are in the reciprocal axes of the conventional cell.", "The remaining notes are on the crystal's structure and ground state.", "r²SCAN+rVV10 can choose the wrong magnetic order, or give one to a crystal that really has none."], "structure": {"cell": {"a": 10.218, "b": 6.585, "c": 11.558, "beta": 104.72}, "sites": [["N", "2a", 0.1078, -0.0031, 0.283], ["N", "2a", 0.3076, 0.0458, 0.474], ["H", "2a", 0.0037, 0.8572, 0.1293], ["H", "2a", 0.0554, 0.5572, 0.5263], ["H", "2a", 0.0566, 0.0371, 0.5855], ["H", "2a", 0.1235, 0.7509, 0.397], ["H", "2a", 0.1393, 0.5079, 0.0367], ["H", "2a", 0.1561, 0.1449, 0.8128], ["H", "2a", 0.1758, 0.6959, 0.2657], ["H", "2a", 0.2391, 0.7066, 0.667], ["H", "2a", 0.289, 0.7866, 0.132], ["H", "2a", 0.2939, 0.1086, 0.0218], ["H", "2a", 0.3616, 0.6749, 0.8794], ["H", "2a", 0.3703, 0.7426, 0.4567], ["H", "2a", 0.3789, 0.9135, 0.3386], ["H", "2a", 0.4415, 0.9368, 0.625], ["H", "2a", 0.4848, 0.3567, 0.9553], ["H", "2a", 0.4893, 0.0747, 0.8132], ["Mn", "2a", 0.1679, 0.2359, 0.3853], ["C", "2a", 0.021, -0.002, 0.1806], ["C", "2a", 0.0572, 0.6704, 0.8722], ["C", "2a", 0.0618, 0.8529, 0.8073], ["C", "2a", 0.1406, 0.6497, 0.9888], ["C", "2a", 0.1499, 0.008, 0.8634], ["C", "2a", 0.1768, 0.811, 0.3338], ["C", "2a", 0.2248, 0.8053, 0.0425], ["C", "2a", 0.2286, 0.9855, 0.9793], ["C", "2a", 0.2936, 0.5682, 0.7001], ["C", "2a", 0.2907, 0.4087, 0.6187], ["C", "2a", 0.32, 0.8684, 0.4013], ["C", "2a", 0.3626, 0.5493, 0.819], ["C", "2a", 0.3637, 0.2277, 0.6615], ["C", "2a", 0.3726, 0.0595, 0.5849], ["C", "2a", 0.4317, 0.3704, 0.8618], ["C", "2a", 0.433, 0.2131, 0.7832], ["O", "2a", 0.0081, 0.3789, 0.3044], ["O", "2a", 0.0355, 0.1075, 0.5088], ["O", "2a", 0.222, 0.4354, 0.5071], ["Cl", "2a", 0.3105, 0.3463, 0.2529]], "relaxed_in": "r²SCAN+rVV10", "starting_structure": "a measured one from the Crystallography Open Database"}, "values": {"band_gap_eV": 3.04, "gap_type": "direct", "valence_top_at": "zone-boundary point k = (0.5, 0.5, 0)", "conduction_bottom_at": "zone-boundary point k = (0.5, 0.5, 0)", "least_direct_gap_eV": 3.04}, "ground_state": {"method": "r²SCAN+rVV10", "program": "dft", "energy_above_hull_meV_per_atom": 183, "band_gap_eV": 1.7, "magnetic_order": "antiferromagnetic"}, "notes_on_the_results": {"notes": ["The valence bands are as high at the zone-boundary point k = (0, 0.5, 0.5), to within 0.01 eV."]}, "run_times": {"this_property": ["HSE06 single point with band energies (78 atoms, 12 k-points, bands at 7 k-points, spin-polarised): 3.6 min on 32 vCPUs (Intel Xeon)."]}}